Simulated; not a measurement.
{"conductor": "Mo (bcc)", "boundary": "Σ17 (530)[001] symmetric tilt boundary", "disorientation_deg": 28.1, "guest": "Mg", "series": ["The resistance that guests add to the Σ17 (530)[001] symmetric tilt boundary of Mo (bcc)", "The resistance that Mg adds to conductors' grain boundaries"], "method": "Landauer transmission at zero bias between two semi-infinite perfect crystals, from plane-wave PAW DFT in our DFT code, in r²SCAN, PBEsol and LAK (the meta-GGA of Lebeda, Aschebrock and Kümmel), all on one structure. The junction's potential comes from a slab of 92 atoms, with about 15 Å or more of each crystal, k-points that span 38 Å or more, a Gaussian smearing of 0.1 eV and no search for lower electronic states. Each crystal's potential comes from a bulk run of its own. The plane waves fade out smoothly around 450 eV in r²SCAN, 300 eV in PBEsol and 570 eV in LAK. The conductance per area, G, is averaged over the electrons' energies at 300 K, with the atoms at rest, and is summed over 1,182 inequivalent k-points in r²SCAN, which the program refined. With G₁ and G₂ the perfect crystals' ballistic conductances, the specific resistance is 1/G − (1/G₁ + 1/G₂)/2, a formula that takes the arriving electrons' directions to be randomised. 1 fΩ m² is 10⁻¹⁵ Ω m². Those sizes and methods are of the cell with 3.46 guests per nm². The clean boundary has the same cutoffs, in its own repeat.", "structure_found_by": "The clean boundary is flat, ordered and at 0 K. 2,924 trials on interatomic potentials, ranked by the learned potential PET-MAD, proposed its forms. r²SCAN relaxed the best in a periodic bicrystal, whose boundaries are about 13 Å apart, and this is the lowest that ended soundly, or the simplest that ties with it. It was then set between two perfect crystals at r²SCAN's lattice, which were held at the offset of that bicrystal's grains, and r²SCAN relaxed the 20 Å between them again, in a slab with about 7 Å or more of each. At 1.15 guests per nm², a learned potential proposed the guest's sites, r²SCAN relaxed 6 of them, and the lowest sound one was taken. Each denser cell starts from that site in a smaller repeat, with no new search, so it needn't be the lowest form at its coverage, and whether it would form wasn't calculated. Every cell was relaxed as a bicrystal with guests at one of its two boundaries, whose grains could part and slide, and then between perfect crystals as the clean one was. The guests are an ordered array, and not a random one. The dilute guest had no moment over 0.1 μB, so no cell has spin.", "tests": "On 15 ordered grain boundaries in 11 conductors, 25 Å of each crystal in the slab changed the resistance by at most 0.5%. Relaxing a region about 10 Å thicker around each of those boundaries changed its resistance by at most 2%. As a second code, SIESTA with TBtrans repeated 200 of our smaller ordered boundaries in PBEsol, on the same structures and by the same formula. Of those, 95 had a guest, and 183 were drawn at random. It gave no result on 2 more. Our DFT code's whole resistance differed from SIESTA's by a median 1.3%, and by at most 20%. In seven null tests, in which the guest was the host's own atom in a shaken supercell, the resistance came within 1.5% of the clean boundary's, and our margin for a real change is twice that. Without the refined run, what the guests add in the main method moved by a median 0.2% of the clean boundary's resistance, and by at most 3%, in 51 cells of 19 cases. A null test at copper's coherent twin was then 3.6% off, so without that run the margin is 7% at a boundary that reflects under a tenth.", "lab_check": "We found no usable measurement of what a known amount of an impurity adds to a boundary's resistance. On elemental metals' clean boundaries this method missed its lab check, as in earlier studies, since real polycrystals resisted up to several times as much.", "the_dilute_site": {"about": "In r²SCAN, PBEsol and RPBE, on r²SCAN's structures, scaled to each method's lattice, at a fixed length and at 0 K. A negative energy favours the boundary over the guest's lowest site in the bulk. In 20 tests, twice the area moved such an energy by about 0.04 eV on average (3 to 6% of the mean size), and by 0.2 eV at most. The lab check above isn't of these energies.", "sort": "in place of Mo", "distance_from_the_boundary's_plane_A": 2.9, "segregation_energy_eV": {"r²SCAN": -0.36, "PBEsol": -0.29, "RPBE": -0.32}}, "by_coverage": [{"guests_per_nm2": 1.15, "guests'_spacing_along_their_rows_and_between_those_A": [9.5, 9.2], "doubts": ["Some of these results are doubtful; see the notes after them."], "results": {"r²SCAN": {"specific_resistance_fOhm_m2": 0.934, "conductance_per_fOhm_m2": 0.5652, "perfect_crystal's_ballistic_conductance_per_fOhm_m2": 1.2, "percent_of_channels_reflected": 52.8, "program's_estimate_of_the_k_sum's_error_in_the_conductance_percent": 0.8}, "PBEsol": {"specific_resistance_fOhm_m2": 0.882, "conductance_per_fOhm_m2": 0.5916, "perfect_crystal's_ballistic_conductance_per_fOhm_m2": 1.24, "percent_of_channels_reflected": 52.2, "program's_estimate_of_the_k_sum's_error_in_the_conductance_percent": 0.8}, "LAK": {"specific_resistance_fOhm_m2": 1.0, "conductance_per_fOhm_m2": 0.5355, "perfect_crystal's_ballistic_conductance_per_fOhm_m2": 1.15, "percent_of_channels_reflected": 53.6, "program's_estimate_of_the_k_sum's_error_in_the_conductance_percent": 0.9}}, "clean_boundary's_specific_resistance_fOhm_m2": {"r²SCAN": 0.861, "PBEsol": 0.811, "LAK": 0.937}, "added_resistance_fOhm_m2": {"r²SCAN": 0.073, "PBEsol": 0.071, "LAK": 0.065}, "added_as_percent_of_the_clean": {"r²SCAN": 9, "PBEsol": 9, "LAK": 7}, "agreement": "All 3 methods with a value have it raise the resistance, by 7% to 9%.", "in_r²SCAN": {"guest's_neighbours_within_1.25_times_its_shortest_bonds_A": {"Mo": [2.73, 2.78, 2.79, 2.85, 2.88, 2.93, 2.94, 2.96, 2.97, 3.13, 3.14, 3.15, 3.26, 3.28]}, "widening_over_the_clean_boundary_A": 0.02, "grains'_slide_from_the_start_A": 0.14, "largest_change_in_a_distance_under_3.5_A_from_the_start_A": 0.09, "guest's_Bader_charge_e": 1.56}, "notes_on_the_results": {"doubts": ["In r²SCAN and PBEsol and LAK this cell or the clean one lacks the second, refined self-consistent run, so their difference is less sure."]}}, {"guests_per_nm2": 3.46, "guests'_spacing_along_their_rows_and_between_those_A": [3.2, 9.2], "doubts": ["Some of these results are doubtful; see the notes after them."], "results": {"r²SCAN": {"specific_resistance_fOhm_m2": 1.09, "conductance_per_fOhm_m2": 0.5198, "perfect_crystal's_ballistic_conductance_per_fOhm_m2": 1.2, "percent_of_channels_reflected": 56.7, "program's_estimate_of_the_k_sum's_error_in_the_conductance_percent": 0.8}, "PBEsol": {"specific_resistance_fOhm_m2": 1.04, "conductance_per_fOhm_m2": 0.5399, "perfect_crystal's_ballistic_conductance_per_fOhm_m2": 1.24, "percent_of_channels_reflected": 56.3, "program's_estimate_of_the_k_sum's_error_in_the_conductance_percent": 0.8}, "LAK": {"specific_resistance_fOhm_m2": 1.15, "conductance_per_fOhm_m2": 0.4963, "perfect_crystal's_ballistic_conductance_per_fOhm_m2": 1.16, "percent_of_channels_reflected": 57.1, "program's_estimate_of_the_k_sum's_error_in_the_conductance_percent": 0.8}}, "clean_boundary's_specific_resistance_fOhm_m2": {"r²SCAN": 0.861, "PBEsol": 0.811, "LAK": 0.937}, "added_resistance_fOhm_m2": {"r²SCAN": 0.23, "PBEsol": 0.233, "LAK": 0.213}, "added_as_percent_of_the_clean": {"r²SCAN": 27, "PBEsol": 29, "LAK": 23}, "agreement": "All 3 methods with a value have it raise the resistance, by 23% to 29%.", "in_r²SCAN": {"guest's_neighbours_within_1.25_times_its_shortest_bonds_A": {"Mo": [2.77, 2.82, 2.83, 2.89, 2.89, 2.95, 2.95, 2.97, 2.99, 3.23, 3.29, 3.37], "Mg": [3.15, 3.15]}, "widening_over_the_clean_boundary_A": 0.07, "grains'_slide_from_the_start_A": 0.21, "largest_change_in_a_distance_under_3.5_A_from_the_start_A": 0.21, "guest's_Bader_charge_e": 1.54}, "notes_on_the_results": {"doubts": ["In r²SCAN and PBEsol and LAK this cell or the clean one lacks the second, refined self-consistent run, so their difference is less sure."]}}], "the_boundary": {"about": "In r²SCAN, for the clean boundary in the periodic bicrystal. A bond joins atoms within 3.8 Å. An atom is disturbed if its neighbours lie, as a root mean square, over a tenth of the shortest bond from their places in either grain.", "lattice_constants_A": [3.151, 3.151, 3.151], "energy_J_m2": 2.053, "excess_volume_A3_per_A2": 0.22, "repeat's_area_A2": 28.9, "the_boundary's_plane_is": "a glide plane", "disturbed_atoms_per_nm2": 34.6, "net_bonds_missing_per_nm2": 6.9, "shortest_distances_A": {"bicrystal": {"Mo–Mo": 2.45}, "bulk": {"Mo–Mo": 2.73}}}, "structure_at_3.46_guests_per_nm2": {"guest's_place_among_the_atoms_between_counted_from_0": 12, "repeat_in_the_plane_A": [[3.1508, 0.0, 0.0], [-1.5754, 9.186, 0.0]], "lower_crystal": {"fills_the_heights_below_A": 3.345, "vectors_A": [[3.1508, 0.0, 0.0], [1.5754, 9.186, 0.0], [1.5754, 2.1614, 0.5404]], "atoms_A": [["Mo", 1.973, 3.351, 6.857]]}, "atoms_between_A": [["Mo", -1.175, 8.756, 3.617], ["Mo", 1.972, 1.724, 4.159], ["Mo", 0.395, 3.896, 4.697], ["Mo", 1.974, 6.048, 5.233], ["Mo", 0.4, 8.216, 5.782], ["Mo", 0.4, 1.201, 6.321], ["Mo", 1.968, 3.328, 6.844], ["Mo", 0.399, 5.538, 7.403], ["Mo", -1.16, 7.693, 7.906], ["Mo", 1.978, 0.625, 8.511], ["Mo", 0.36, 2.809, 8.998], ["Mo", 1.947, 4.916, 9.464], ["Mg", 0.475, 7.113, 10.292], ["Mo", 0.485, 0.245, 10.656], ["Mo", 1.851, 2.328, 11.282], ["Mo", 0.219, 4.466, 11.561], ["Mo", 0.676, 8.879, 12.672], ["Mo", -0.72, 6.631, 12.988], ["Mo", 1.352, 4.373, 13.747], ["Mo", -0.194, 2.191, 13.951], ["Mo", 1.067, 0.041, 14.819], ["Mo", 1.083, 7.063, 15.236], ["Mo", -0.38, 4.905, 15.805], ["Mo", 1.189, 2.729, 16.306], ["Mo", 2.716, 0.598, 16.876], ["Mo", -0.44, 7.596, 17.429], ["Mo", 1.151, 5.444, 17.95], ["Mo", -0.422, 3.287, 18.48], ["Mo", 1.152, 1.133, 19.036], ["Mo", 1.148, 8.151, 19.569], ["Mo", -0.423, 5.987, 20.116], ["Mo", 1.152, 3.828, 20.654], ["Mo", 2.724, 1.671, 21.189], ["Mo", -0.43, 8.695, 21.734], ["Mo", 1.148, 6.532, 22.273], ["Mo", -0.423, 4.369, 22.816]], "upper_crystal": {"fills_the_heights_above_A": 23.086, "vectors_A": [[-3.1508, 0.0, 0.0], [-1.5754, -9.186, 0.0], [-1.5754, -2.1614, 0.5404]], "atoms_A": [["Mo", -0.427, 5.992, 20.114]]}}, "run_times": ["r²SCAN relaxation between two leads, in our DFT code (62 atoms): 21 s on one H200.", "r²SCAN relaxation of a bicrystal and its third vector, in our DFT code, 2 runs (144 atoms): 219 to 257 s each on 32 vCPUs (Intel Xeon).", "r²SCAN relaxation between two leads, in our DFT code, 2 runs (62 to 186 atoms): 124 to 413 s each on 32 vCPUs (AMD EPYC, Intel Xeon).", "r²SCAN transmission in our DFT code, 2 runs (92 to 276 atoms): 1,854 to 20,260 s each on 32 vCPUs (Intel Xeon).", "PBEsol transmission in our DFT code, 3 runs (92 to 276 atoms): 821 to 11,793 s each on 32 vCPUs (AMD EPYC, Intel Xeon).", "LAK transmission in our DFT code, in which at least one calculation stopped for want of memory: 1,487 s on 32 vCPUs (Intel Xeon).", "LAK transmission in our DFT code (276 atoms): 503 s on one H100.", "r²SCAN transmission in our DFT code (92 atoms): 106 s on one H100.", "LAK transmission in our DFT code, 2 runs (92 atoms): 1,602 to 1,838 s each on 32 vCPUs (AMD EPYC).", "r²SCAN relaxation of a bicrystal and its third vector, in our DFT code, 2 runs (48 atoms): 49 to 95 s each on 16 vCPUs (AMD EPYC, Intel Xeon 6975P-C)."]}